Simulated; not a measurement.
{"material": "amorphous Y₀.₈Si₀.₂O₁.₆ on 4H-SiC", "family": "amorphous insulators on GaN and silicon carbide", "design": {"channel": "4H-SiC", "host": "Y", "guest": "Si", "share": 0.2, "nitrogen": 0}, "what": "one periodic stack of amorphous Y₀.₈Si₀.₂O₁.₆ and 4H-SiC(0001), with two interfaces", "formula": "Y28C120H24O68Si127", "method": "Quenched from the melt with the learned potential PET-MAD, and partly relaxed in r²SCAN with the channel's inner planes held. The barriers use this stack's line-up, HSE06 edges for the channel, and dielectric-dependent PBE0 edges for the vibrating glass. The channel is two mirrored halves, whose backs are capped with hydrogen and face each other across a gap.", "check_against_measurements": {"summary": "Barriers for holes were compared with 18 photoemission values from three groups, mostly of simple oxides on GaN. A change of insulator within one group's values was 0.63 eV off, against 1.03 eV for predicting no change, but among the metal oxides alone it was hardly better than predicting no change. Barriers for electrons failed the same check (1.6 eV off, no better than no change), and oxynitrides, the interface's own dipole and the other properties are unchecked.", "properties": {"barrier for holes": {"bar": "missed, with an error in a change of 0.63 eV, where 0.5 was allowed and predicting no change gives 1.03", "least_change_taken_as_resolved": "0.65 eV"}}, "failed": {"barrier for electrons": "an error in a change of 1.63 eV, against a bar of 0.50 and 1.60 for predicting no change"}}, "known_limit": "Against 12 measured cases on GaN and SiC, ten of this method's conduction edges were within about 0.8 eV, as often high as low. MgO's was about 3 eV too low, and that of an oxide of Al and Ti 1.5 eV too high. So a change in the barrier for electrons between insulators was no better than predicting none.", "caveats": ["By our own rule, a cell is partly crystallised if its cations' strongest Bragg peak is over half a perfect crystal's. Glassy ones have 0.15 to 0.4 of it, and some lie between.", "The hybrid's gaps of these glasses can miss those of real films by about 2 eV either way. Silica's is 9.9 eV against a measured 8.9 (Afanas'ev and Stesmans, 2000), and MgO's barriers on GaN are 2.3 eV for holes and 0.1 for electrons, against a measured 1.2 and 2.8 (Supardan and colleagues, 2019)."], "quench_ps": 13.8, "partly_crystallised": false, "strongest_bragg_peak_of_the_cations": 0.392, "barriers_ev": {"electrons": 0.363, "holes": 2.77}, "r2scan_gap_at_one_k_point_ev": 2.497, "largest_force_left_ev_angstrom": 0.067, "structure_from_learned_potential": {"lattice_angstrom": [[9.228, 5.328, 0.0], [-9.228, 5.328, 0.0], [0.0, 0.0, 44.945]], "sites_fractional": [["Si", 0.0019, 0.4995, 0.6097], ["Si", 0.1593, 0.8263, 0.6076], ["Si", 0.0067, 0.0027, 0.6103], ["Si", 0.1682, 0.3362, 0.6098], ["Si", 0.3334, 0.6706, 0.6119], ["Si", 0.3336, 0.1697, 0.6094], ["Si", 0.5033, 0.5051, 0.6102], ["Si", 0.6691, 0.8387, 0.6103], ["Si", 0.4921, 0.9999, 0.611], ["Si", 0.6623, 0.3294, 0.6104], ["Si", 0.8339, 0.6726, 0.608], ["Si", 0.8374, 0.1708, 0.6117], ["C", 0.1676, 0.6639, 0.5953], ["C", 0.3289, 0.9999, 0.5958], ["C", 0.1687, 0.1705, 0.5957], ["C", 0.3348, 0.5044, 0.5968], ["C", 0.4994, 0.8358, 0.5972], ["C", 0.5003, 0.3355, 0.5959], ["C", 0.6665, 0.6713, 0.5955], ["C", 0.8376, 0.0042, 0.597], ["C", 0.6659, 0.1643, 0.5971], ["C", 0.8327, 0.5004, 0.5968], ["C", 0.9992, 0.8356, 0.5941], ["C", 0.0006, 0.3335, 0.5959], ["Si", 0.1672, 0.6656, 0.5536], ["Si", 0.3329, 0.0003, 0.5538], ["Si", 0.1669, 0.1672, 0.5538], ["Si", 0.3335, 0.5012, 0.5543], ["Si", 0.4996, 0.8335, 0.5544], ["Si", 0.5, 0.3337, 0.5539], ["Si", 0.6663, 0.6676, 0.5537], ["Si", 0.8342, 0.001, 0.5544], ["Si", 0.6666, 0.1659, 0.5544], ["Si", 0.8331, 0.4998, 0.5541], ["Si", 0.9997, 0.834, 0.553], ["Si", 0.9998, 0.3329, 0.5539], ["C", 0.1667, 0.5, 0.5398], ["C", 0.3333, 0.8333, 0.5398], ["C", 0.1667, 1.0, 0.5398], ["C", 0.3333, 0.3333, 0.5398], ["C", 0.5, 0.6667, 0.5398], ["C", 0.5, 0.1667, 0.5398], ["C", 0.6667, 0.5, 0.5398], ["C", 0.8333, 0.8333, 0.5398], ["C", 0.6667, 1.0, 0.5398], ["C", 0.8333, 0.3333, 0.5398], ["C", 0.0, 0.6667, 0.5398], ["C", 0.0, 0.1667, 0.5398], ["Si", 0.1667, 0.5, 0.4977], ["Si", 0.3333, 0.8333, 0.4977], ["Si", 0.1667, 1.0, 0.4977], ["Si", 0.3333, 0.3333, 0.4977], ["Si", 0.5, 0.6667, 0.4977], ["Si", 0.5, 0.1667, 0.4977], ["Si", 0.6667, 0.5, 0.4977], ["Si", 0.8333, 0.8333, 0.4977], ["Si", 0.6667, 1.0, 0.4977], ["Si", 0.8333, 0.3333, 0.4977], ["Si", 0.0, 0.6667, 0.4977], ["Si", 0.0, 0.1667, 0.4977], ["C", 0.1667, 0.6667, 0.4836], ["C", 0.3333, 0.0, 0.4836], ["C", 0.1667, 0.1667, 0.4836], ["C", 0.3333, 0.5, 0.4836], ["C", 0.5, 0.8333, 0.4836], ["C", 0.5, 0.3333, 0.4836], ["C", 0.6667, 0.6667, 0.4836], ["C", 0.8333, 0.0, 0.4836], ["C", 0.6667, 0.1667, 0.4836], ["C", 0.8333, 0.5, 0.4836], ["C", 0.0, 0.8333, 0.4836], ["C", 0.0, 0.3333, 0.4836], ["Si", 0.1667, 0.6667, 0.4416], ["Si", 0.3333, 0.0, 0.4416], ["Si", 0.1667, 0.1667, 0.4416], ["Si", 0.3333, 0.5, 0.4416], ["Si", 0.5, 0.8333, 0.4416], ["Si", 0.5, 0.3333, 0.4416], ["Si", 0.6667, 0.6667, 0.4416], ["Si", 0.8333, 0.0, 0.4416], ["Si", 0.6667, 0.1667, 0.4416], ["Si", 0.8333, 0.5, 0.4416], ["Si", 0.0, 0.8333, 0.4416], ["Si", 0.0, 0.3333, 0.4416], ["C", 1.0, 0.5, 0.4278], ["C", 0.1667, 0.8333, 0.4278], ["C", 0.0, 0.0, 0.4278], ["C", 0.1667, 0.3333, 0.4278], ["C", 0.3333, 0.6667, 0.4278], ["C", 0.3333, 0.1667, 0.4278], ["C", 0.5, 0.5, 0.4278], ["C", 0.6667, 0.8333, 0.4278], ["C", 0.5, 1.0, 0.4278], ["C", 0.6667, 0.3333, 0.4278], ["C", 0.8333, 0.6667, 0.4278], ["C", 0.8333, 0.1667, 0.4278], ["Si", 1.0, 0.5, 0.3856], ["Si", 0.1667, 0.8333, 0.3856], ["Si", 0.0, 0.0, 0.3856], ["Si", 0.1667, 0.3333, 0.3856], ["Si", 0.3333, 0.6667, 0.3856], ["Si", 0.3333, 0.1667, 0.3856], ["Si", 0.5, 0.5, 0.3856], ["Si", 0.6667, 0.8333, 0.3856], ["Si", 0.5, 1.0, 0.3856], ["Si", 0.6667, 0.3333, 0.3856], ["Si", 0.8333, 0.6667, 0.3856], ["Si", 0.8333, 0.1667, 0.3856], ["C", 0.1667, 0.6667, 0.3716], ["C", 0.3333, 0.0, 0.3716], ["C", 0.1667, 0.1667, 0.3716], ["C", 0.3333, 0.5, 0.3716], ["C", 0.5, 0.8333, 0.3716], ["C", 0.5, 0.3333, 0.3716], ["C", 0.6667, 0.6667, 0.3716], ["C", 0.8333, 0.0, 0.3716], ["C", 0.6667, 0.1667, 0.3716], ["C", 0.8333, 0.5, 0.3716], ["C", 0.0, 0.8333, 0.3716], ["C", 0.0, 0.3333, 0.3716], ["H", 0.1667, 0.6667, 0.3478], ["H", 0.3333, 0.0, 0.3478], ["H", 0.1667, 0.1667, 0.3478], ["H", 0.3333, 0.5, 0.3478], ["H", 0.5, 0.8333, 0.3478], ["H", 0.5, 0.3333, 0.3478], ["H", 0.6667, 0.6667, 0.3478], ["H", 0.8333, 0.0, 0.3478], ["H", 0.6667, 0.1667, 0.3478], ["H", 0.8333, 0.5, 0.3478], ["H", 0.0, 0.8333, 0.3478], ["H", 0.0, 0.3333, 0.3478], ["Si", 0.9991, 0.5017, 1.0], ["Si", 0.1693, 0.8392, 0.001], ["Si", 0.0064, 0.0072, 0.0018], ["Si", 0.1666, 0.3361, 0.9996], ["Si", 0.3365, 0.67, 0.9988], ["Si", 0.3302, 0.1664, 0.0019], ["Si", 0.498, 0.5051, 0.9977], ["Si", 0.6737, 0.8416, 0.9987], ["Si", 0.5022, 1.0, 0.0005], ["Si", 0.6607, 0.331, 0.9985], ["Si", 0.8339, 0.6707, 0.9991], ["Si", 0.8346, 0.1754, 0.9998], ["C", 0.1679, 0.6706, 0.0128], ["C", 0.3351, 0.0018, 0.0147], ["C", 0.168, 0.171, 0.0156], ["C", 0.3331, 0.5033, 0.0136], ["C", 0.5036, 0.8342, 0.0137], ["C", 0.498, 0.3364, 0.0128], ["C", 0.6676, 0.6705, 0.0125], ["C", 0.8382, 0.0075, 0.0133], ["C", 0.6665, 0.1692, 0.0141], ["C", 0.8304, 0.5009, 0.0127], ["C", 0.0011, 0.8363, 0.014], ["C", 0.001, 0.3377, 0.0142], ["Si", 0.1671, 0.6673, 0.0557], ["Si", 0.3337, 0.0001, 0.0565], ["Si", 0.1669, 0.1677, 0.0568], ["Si", 0.3335, 0.5007, 0.0555], ["Si", 0.5008, 0.8329, 0.0557], ["Si", 0.4998, 0.3343, 0.0555], ["Si", 0.6663, 0.6671, 0.0552], ["Si", 0.8339, 0.0014, 0.0558], ["Si", 0.6668, 0.1673, 0.0559], ["Si", 0.8323, 0.4998, 0.0554], ["Si", 1.0, 0.8335, 0.0563], ["Si", 0.0002, 0.334, 0.056], ["C", 0.1667, 0.5, 0.0699], ["C", 0.3333, 0.8333, 0.0699], ["C", 0.1667, 1.0, 0.0699], ["C", 0.3333, 0.3333, 0.0699], ["C", 0.5, 0.6667, 0.0699], ["C", 0.5, 0.1667, 0.0699], ["C", 0.6667, 0.5, 0.0699], ["C", 0.8333, 0.8333, 0.0699], ["C", 0.6667, 1.0, 0.0699], ["C", 0.8333, 0.3333, 0.0699], ["C", 0.0, 0.6667, 0.0699], ["C", 0.0, 0.1667, 0.0699], ["Si", 0.1667, 0.5, 0.112], ["Si", 0.3333, 0.8333, 0.112], ["Si", 0.1667, 1.0, 0.112], ["Si", 0.3333, 0.3333, 0.112], ["Si", 0.5, 0.6667, 0.112], ["Si", 0.5, 0.1667, 0.112], ["Si", 0.6667, 0.5, 0.112], ["Si", 0.8333, 0.8333, 0.112], ["Si", 0.6667, 1.0, 0.112], ["Si", 0.8333, 0.3333, 0.112], ["Si", 0.0, 0.6667, 0.112], ["Si", 0.0, 0.1667, 0.112], ["C", 0.1667, 0.6667, 0.1261], ["C", 0.3333, 0.0, 0.1261], ["C", 0.1667, 0.1667, 0.1261], ["C", 0.3333, 0.5, 0.1261], ["C", 0.5, 0.8333, 0.1261], ["C", 0.5, 0.3333, 0.1261], ["C", 0.6667, 0.6667, 0.1261], ["C", 0.8333, 0.0, 0.1261], ["C", 0.6667, 0.1667, 0.1261], ["C", 0.8333, 0.5, 0.1261], ["C", 0.0, 0.8333, 0.1261], ["C", 0.0, 0.3333, 0.1261], ["Si", 0.1667, 0.6667, 0.1681], ["Si", 0.3333, 0.0, 0.1681], ["Si", 0.1667, 0.1667, 0.1681], ["Si", 0.3333, 0.5, 0.1681], ["Si", 0.5, 0.8333, 0.1681], ["Si", 0.5, 0.3333, 0.1681], ["Si", 0.6667, 0.6667, 0.1681], ["Si", 0.8333, 0.0, 0.1681], ["Si", 0.6667, 0.1667, 0.1681], ["Si", 0.8333, 0.5, 0.1681], ["Si", 0.0, 0.8333, 0.1681], ["Si", 0.0, 0.3333, 0.1681], ["C", 1.0, 0.5, 0.1819], ["C", 0.1667, 0.8333, 0.1819], ["C", 0.0, 0.0, 0.1819], ["C", 0.1667, 0.3333, 0.1819], ["C", 0.3333, 0.6667, 0.1819], ["C", 0.3333, 0.1667, 0.1819], ["C", 0.5, 0.5, 0.1819], ["C", 0.6667, 0.8333, 0.1819], ["C", 0.5, 1.0, 0.1819], ["C", 0.6667, 0.3333, 0.1819], ["C", 0.8333, 0.6667, 0.1819], ["C", 0.8333, 0.1667, 0.1819], ["Si", 1.0, 0.5, 0.2241], ["Si", 0.1667, 0.8333, 0.2241], ["Si", 0.0, 0.0, 0.2241], ["Si", 0.1667, 0.3333, 0.2241], ["Si", 0.3333, 0.6667, 0.2241], ["Si", 0.3333, 0.1667, 0.2241], ["Si", 0.5, 0.5, 0.2241], ["Si", 0.6667, 0.8333, 0.2241], ["Si", 0.5, 1.0, 0.2241], ["Si", 0.6667, 0.3333, 0.2241], ["Si", 0.8333, 0.6667, 0.2241], ["Si", 0.8333, 0.1667, 0.2241], ["C", 0.1667, 0.6667, 0.2381], ["C", 0.3333, 0.0, 0.2381], ["C", 0.1667, 0.1667, 0.2381], ["C", 0.3333, 0.5, 0.2381], ["C", 0.5, 0.8333, 0.2381], ["C", 0.5, 0.3333, 0.2381], ["C", 0.6667, 0.6667, 0.2381], ["C", 0.8333, 0.0, 0.2381], ["C", 0.6667, 0.1667, 0.2381], ["C", 0.8333, 0.5, 0.2381], ["C", 0.0, 0.8333, 0.2381], ["C", 0.0, 0.3333, 0.2381], ["H", 0.1667, 0.6667, 0.2619], ["H", 0.3333, 0.0, 0.2619], ["H", 0.1667, 0.1667, 0.2619], ["H", 0.3333, 0.5, 0.2619], ["H", 0.5, 0.8333, 0.2619], ["H", 0.5, 0.3333, 0.2619], ["H", 0.6667, 0.6667, 0.2619], ["H", 0.8333, 0.0, 0.2619], ["H", 0.6667, 0.1667, 0.2619], ["H", 0.8333, 0.5, 0.2619], ["H", 0.0, 0.8333, 0.2619], ["H", 0.0, 0.3333, 0.2619], ["O", 0.7401, 0.6981, 0.8229], ["O", 0.0275, 0.0128, 0.9643], ["Y", 0.8721, 0.0566, 0.9334], ["O", 0.9104, 0.2635, 0.901], ["Si", 0.0852, 0.3402, 0.8914], ["O", 0.1784, 0.4926, 0.9086], ["O", 0.0459, 0.8852, 0.7056], ["O", 0.6632, 0.9977, 0.9107], ["O", 0.164, 0.2615, 0.7129], ["O", 0.6484, 0.3162, 0.9621], ["O", 0.4167, 0.7479, 0.7655], ["O", 0.1912, 0.4781, 0.7775], ["O", 0.3221, 0.2605, 0.7656], ["O", 0.7911, 0.9754, 0.706], ["O", 0.5812, 0.0643, 0.7454], ["Y", 0.2331, 0.9647, 0.6723], ["Y", 0.8573, 0.8526, 0.6763], ["O", 0.1639, 0.3229, 0.964], ["O", 0.1009, 0.3645, 0.8561], ["Y", 0.6448, 0.8738, 0.7428], ["O", 0.5764, 0.2673, 0.7929], ["Y", 0.5251, 0.7659, 0.9271], ["Y", 0.6527, 0.0107, 0.6733], ["O", 0.3042, 0.1434, 0.9654], ["O", 0.618, 0.4244, 0.8481], ["Y", 0.4762, 0.0587, 0.9235], ["O", 0.9154, 0.5993, 0.9147], ["O", 0.3335, 0.6821, 0.6492], ["O", 0.159, 0.704, 0.7631], ["Y", 0.1295, 0.0179, 0.8725], ["Y", 0.319, 0.4446, 0.7422], ["Y", 0.3528, 0.8952, 0.7391], ["Y", 0.0363, 0.3595, 0.6816], ["Y", 0.8192, 0.3693, 0.9315], ["Y", 0.0265, 0.4197, 0.8179], ["O", 0.3357, 0.9926, 0.7847], ["O", 0.9505, 0.5709, 0.8106], ["O", 0.1173, 0.0266, 0.8207], ["O", 0.997, 0.5027, 0.9636], ["O", 0.6131, 0.2532, 0.8938], ["O", 0.9945, 0.858, 0.7688], ["O", 0.3304, 0.0753, 0.719], ["Y", 0.6222, 0.0822, 0.798], ["O", 0.4774, 0.8245, 0.7015], ["O", 0.4981, 0.9905, 0.9649], ["Y", 0.9831, 0.6749, 0.7311], ["O", 0.8444, 0.685, 0.9627], ["O", 0.487, 0.4185, 0.8955], ["O", 0.7749, 0.6399, 0.7042], ["Y", 0.7581, 0.0965, 0.8656], ["O", 0.016, 0.8801, 0.9202], ["Si", 0.8714, 0.7161, 0.9273], ["Y", 0.6379, 0.6359, 0.8684], ["O", 0.549, 0.9838, 0.8414], ["O", 0.4722, 0.9955, 0.6476], ["O", 0.8376, 0.19, 0.9632], ["Y", 0.1221, 0.8141, 0.8073], ["O", 0.121, 0.2136, 0.9026], ["O", 0.1379, 0.7995, 0.6427], ["O", 0.2744, 0.5382, 0.6989], ["O", 0.7405, 0.7256, 0.9112], ["O", 0.5059, 0.5078, 0.6462], ["Y", 0.1299, 0.0596, 0.7393], ["O", 0.6797, 0.8548, 0.6471], ["O", 0.2199, 0.7602, 0.6987], ["O", 0.2498, 0.6804, 0.8162], ["O", 0.4877, 0.5073, 0.9616], ["O", 0.819, 0.2301, 0.8224], ["O", 0.696, 0.8638, 0.9624], ["Y", 0.7306, 0.5025, 0.8051], ["O", 0.9995, 0.4881, 0.6463], ["O", 0.9327, 0.4711, 0.7061], ["O", 0.1692, 0.8569, 0.9629], ["Si", 0.2617, 0.6531, 0.7812], ["O", 0.3717, 0.186, 0.8595], ["Y", 0.325, 0.3309, 0.9338], ["Si", 0.1554, 0.9903, 0.9456], ["O", 0.3544, 0.8327, 0.9089], ["O", 0.7472, 0.9749, 0.7835], ["Si", 0.5213, 0.3137, 0.8748], ["Y", 0.5179, 0.2417, 0.7459], ["Y", 0.3457, 0.1739, 0.8099], ["O", 0.72, 0.4979, 0.7528], ["O", 0.1827, 0.8549, 0.8551], ["Y", 0.362, 0.7989, 0.8597], ["O", 0.8815, 0.9859, 0.8591], ["O", 0.5078, 0.406, 0.7137], ["O", 0.8325, 0.6822, 0.6443], ["O", 0.4922, 0.7062, 0.8782], ["Si", 0.6461, 0.5526, 0.728], ["Y", 0.3494, 0.3489, 0.6735], ["Y", 0.8203, 0.5013, 0.668], ["O", 0.8463, 0.1798, 0.6491], ["Si", 0.3253, 0.7001, 0.6851], ["O", 0.5704, 0.6357, 0.7422], ["Y", 0.877, 0.9217, 0.8116], ["Y", 0.1628, 0.6627, 0.9325], ["O", 0.0248, 0.9996, 0.6465], ["O", 0.2651, 0.069, 0.9165], ["O", 0.6566, 0.3205, 0.6467], ["O", 0.1712, 0.3395, 0.6466], ["O", 0.3365, 0.6767, 0.9623], ["O", 0.3316, 0.1726, 0.6465]]}, "structure_after_r2scan": {"lattice_angstrom": [[9.228, 5.328, 0.0], [-9.228, 5.328, 0.0], [0.0, 0.0, 44.945]], "sites_fractional": [["Si", 0.0021, 0.4968, 0.6095], ["Si", 0.1577, 0.8247, 0.6081], ["Si", 0.0036, 0.0008, 0.6098], ["Si", 0.1679, 0.3329, 0.6094], ["Si", 0.3329, 0.6672, 0.6117], ["Si", 0.3316, 0.1654, 0.6094], ["Si", 0.502, 0.5019, 0.61], ["Si", 0.6692, 0.8347, 0.6099], ["Si", 0.4929, 0.9971, 0.611], ["Si", 0.6603, 0.3265, 0.6103], ["Si", 0.8328, 0.6689, 0.608], ["Si", 0.8358, 0.1677, 0.6113], ["C", 0.1673, 0.6629, 0.5956], ["C", 0.3289, 0.9969, 0.5961], ["C", 0.1677, 0.1676, 0.5955], ["C", 0.334, 0.502, 0.5967], ["C", 0.4992, 0.8329, 0.5974], ["C", 0.4985, 0.3323, 0.5959], ["C", 0.6658, 0.6678, 0.5954], ["C", 0.8353, 0.0017, 0.5965], ["C", 0.6648, 0.1623, 0.5971], ["C", 0.8322, 0.4975, 0.5969], ["C", 0.9979, 0.8332, 0.5942], ["C", 0.0002, 0.331, 0.5959], ["Si", 0.1671, 0.6655, 0.5537], ["Si", 0.3327, 0.9996, 0.5539], ["Si", 0.1668, 0.1668, 0.5537], ["Si", 0.3334, 0.5008, 0.5542], ["Si", 0.4996, 0.833, 0.5544], ["Si", 0.4996, 0.3331, 0.5539], ["Si", 0.6663, 0.667, 0.5536], ["Si", 0.8338, 0.0006, 0.5542], ["Si", 0.6663, 0.1654, 0.5544], ["Si", 0.8331, 0.4993, 0.5541], ["Si", 0.9995, 0.8336, 0.5531], ["Si", 0.9998, 0.3324, 0.5538], ["C", 0.1667, 0.5, 0.5398], ["C", 0.3333, 0.8333, 0.5398], ["C", 0.1667, 1.0, 0.5398], ["C", 0.3333, 0.3333, 0.5398], ["C", 0.5, 0.6667, 0.5398], ["C", 0.5, 0.1667, 0.5398], ["C", 0.6667, 0.5, 0.5398], ["C", 0.8333, 0.8333, 0.5398], ["C", 0.6667, 1.0, 0.5398], ["C", 0.8333, 0.3333, 0.5398], ["C", 0.0, 0.6667, 0.5398], ["C", 0.0, 0.1667, 0.5398], ["Si", 0.1667, 0.5, 0.4977], ["Si", 0.3333, 0.8333, 0.4977], ["Si", 0.1667, 1.0, 0.4977], ["Si", 0.3333, 0.3333, 0.4977], ["Si", 0.5, 0.6667, 0.4977], ["Si", 0.5, 0.1667, 0.4977], ["Si", 0.6667, 0.5, 0.4977], ["Si", 0.8333, 0.8333, 0.4977], ["Si", 0.6667, 1.0, 0.4977], ["Si", 0.8333, 0.3333, 0.4977], ["Si", 0.0, 0.6667, 0.4977], ["Si", 0.0, 0.1667, 0.4977], ["C", 0.1667, 0.6667, 0.4836], ["C", 0.3333, 0.0, 0.4836], ["C", 0.1667, 0.1667, 0.4836], ["C", 0.3333, 0.5, 0.4836], ["C", 0.5, 0.8333, 0.4836], ["C", 0.5, 0.3333, 0.4836], ["C", 0.6667, 0.6667, 0.4836], ["C", 0.8333, 0.0, 0.4836], ["C", 0.6667, 0.1667, 0.4836], ["C", 0.8333, 0.5, 0.4836], ["C", 0.0, 0.8333, 0.4836], ["C", 0.0, 0.3333, 0.4836], ["Si", 0.1667, 0.6667, 0.4416], ["Si", 0.3333, 0.0, 0.4416], ["Si", 0.1667, 0.1667, 0.4416], ["Si", 0.3333, 0.5, 0.4416], ["Si", 0.5, 0.8333, 0.4416], ["Si", 0.5, 0.3333, 0.4416], ["Si", 0.6667, 0.6667, 0.4416], ["Si", 0.8333, 0.0, 0.4416], ["Si", 0.6667, 0.1667, 0.4416], ["Si", 0.8333, 0.5, 0.4416], ["Si", 0.0, 0.8333, 0.4416], ["Si", 0.0, 0.3333, 0.4416], ["C", 1.0, 0.5, 0.4278], ["C", 0.1667, 0.8333, 0.4278], ["C", 0.0, 0.0, 0.4278], ["C", 0.1667, 0.3333, 0.4278], ["C", 0.3333, 0.6667, 0.4278], ["C", 0.3333, 0.1667, 0.4278], ["C", 0.5, 0.5, 0.4278], ["C", 0.6667, 0.8333, 0.4278], ["C", 0.5, 1.0, 0.4278], ["C", 0.6667, 0.3333, 0.4278], ["C", 0.8333, 0.6667, 0.4278], ["C", 0.8333, 0.1667, 0.4278], ["Si", 1.0, 0.5, 0.3856], ["Si", 0.1667, 0.8333, 0.3856], ["Si", 0.0, 0.0, 0.3856], ["Si", 0.1667, 0.3333, 0.3856], ["Si", 0.3333, 0.6667, 0.3856], ["Si", 0.3333, 0.1667, 0.3856], ["Si", 0.5, 0.5, 0.3856], ["Si", 0.6667, 0.8333, 0.3856], ["Si", 0.5, 1.0, 0.3856], ["Si", 0.6667, 0.3333, 0.3856], ["Si", 0.8333, 0.6667, 0.3856], ["Si", 0.8333, 0.1667, 0.3856], ["C", 0.1667, 0.6667, 0.3716], ["C", 0.3333, 0.0, 0.3716], ["C", 0.1667, 0.1667, 0.3716], ["C", 0.3333, 0.5, 0.3716], ["C", 0.5, 0.8333, 0.3716], ["C", 0.5, 0.3333, 0.3716], ["C", 0.6667, 0.6667, 0.3716], ["C", 0.8333, 0.0, 0.3716], ["C", 0.6667, 0.1667, 0.3716], ["C", 0.8333, 0.5, 0.3716], ["C", 0.0, 0.8333, 0.3716], ["C", 0.0, 0.3333, 0.3716], ["H", 0.1667, 0.6667, 0.3478], ["H", 0.3333, 0.0, 0.3478], ["H", 0.1667, 0.1667, 0.3478], ["H", 0.3333, 0.5, 0.3478], ["H", 0.5, 0.8333, 0.3478], ["H", 0.5, 0.3333, 0.3478], ["H", 0.6667, 0.6667, 0.3478], ["H", 0.8333, 0.0, 0.3478], ["H", 0.6667, 0.1667, 0.3478], ["H", 0.8333, 0.5, 0.3478], ["H", 0.0, 0.8333, 0.3478], ["H", 0.0, 0.3333, 0.3478], ["Si", 0.9981, 0.4979, 0.0001], ["Si", 0.1682, 0.8348, 0.0014], ["Si", 0.006, 0.0032, 0.0018], ["Si", 0.167, 0.3334, 0.9995], ["Si", 0.3356, 0.6671, 0.9991], ["Si", 0.3288, 0.1626, 0.0018], ["Si", 0.4977, 0.5034, 0.9974], ["Si", 0.6715, 0.8373, 0.9991], ["Si", 0.5012, 0.9994, 0.0002], ["Si", 0.6625, 0.331, 0.9985], ["Si", 0.8341, 0.6676, 0.9997], ["Si", 0.8337, 0.1716, 0.9998], ["C", 0.1671, 0.6672, 0.013], ["C", 0.3341, 0.9992, 0.0148], ["C", 0.1672, 0.1682, 0.0155], ["C", 0.3332, 0.5012, 0.0135], ["C", 0.5025, 0.8331, 0.0135], ["C", 0.4972, 0.3342, 0.0122], ["C", 0.6671, 0.6675, 0.0126], ["C", 0.8373, 0.0041, 0.013], ["C", 0.6663, 0.1676, 0.0139], ["C", 0.8311, 0.4994, 0.0132], ["C", 0.0006, 0.8334, 0.0143], ["C", 0.0008, 0.3343, 0.014], ["Si", 0.1669, 0.6666, 0.0557], ["Si", 0.3336, 0.9997, 0.0564], ["Si", 0.1667, 0.1673, 0.0567], ["Si", 0.3335, 0.5002, 0.0555], ["Si", 0.5005, 0.8328, 0.0556], ["Si", 0.4995, 0.3338, 0.0553], ["Si", 0.666, 0.6663, 0.0553], ["Si", 0.834, 0.001, 0.0557], ["Si", 0.6668, 0.167, 0.0558], ["Si", 0.8324, 0.4994, 0.0555], ["Si", 0.9999, 0.8331, 0.0563], ["Si", 0.0002, 0.3334, 0.0559], ["C", 0.1667, 0.5, 0.0699], ["C", 0.3333, 0.8333, 0.0699], ["C", 0.1667, 1.0, 0.0699], ["C", 0.3333, 0.3333, 0.0699], ["C", 0.5, 0.6667, 0.0699], ["C", 0.5, 0.1667, 0.0699], ["C", 0.6667, 0.5, 0.0699], ["C", 0.8333, 0.8333, 0.0699], ["C", 0.6667, 1.0, 0.0699], ["C", 0.8333, 0.3333, 0.0699], ["C", 0.0, 0.6667, 0.0699], ["C", 0.0, 0.1667, 0.0699], ["Si", 0.1667, 0.5, 0.112], ["Si", 0.3333, 0.8333, 0.112], ["Si", 0.1667, 1.0, 0.112], ["Si", 0.3333, 0.3333, 0.112], ["Si", 0.5, 0.6667, 0.112], ["Si", 0.5, 0.1667, 0.112], ["Si", 0.6667, 0.5, 0.112], ["Si", 0.8333, 0.8333, 0.112], ["Si", 0.6667, 1.0, 0.112], ["Si", 0.8333, 0.3333, 0.112], ["Si", 0.0, 0.6667, 0.112], ["Si", 0.0, 0.1667, 0.112], ["C", 0.1667, 0.6667, 0.1261], ["C", 0.3333, 0.0, 0.1261], ["C", 0.1667, 0.1667, 0.1261], ["C", 0.3333, 0.5, 0.1261], ["C", 0.5, 0.8333, 0.1261], ["C", 0.5, 0.3333, 0.1261], ["C", 0.6667, 0.6667, 0.1261], ["C", 0.8333, 0.0, 0.1261], ["C", 0.6667, 0.1667, 0.1261], ["C", 0.8333, 0.5, 0.1261], ["C", 0.0, 0.8333, 0.1261], ["C", 0.0, 0.3333, 0.1261], ["Si", 0.1667, 0.6667, 0.1681], ["Si", 0.3333, 0.0, 0.1681], ["Si", 0.1667, 0.1667, 0.1681], ["Si", 0.3333, 0.5, 0.1681], ["Si", 0.5, 0.8333, 0.1681], ["Si", 0.5, 0.3333, 0.1681], ["Si", 0.6667, 0.6667, 0.1681], ["Si", 0.8333, 0.0, 0.1681], ["Si", 0.6667, 0.1667, 0.1681], ["Si", 0.8333, 0.5, 0.1681], ["Si", 0.0, 0.8333, 0.1681], ["Si", 0.0, 0.3333, 0.1681], ["C", 1.0, 0.5, 0.1819], ["C", 0.1667, 0.8333, 0.1819], ["C", 0.0, 0.0, 0.1819], ["C", 0.1667, 0.3333, 0.1819], ["C", 0.3333, 0.6667, 0.1819], ["C", 0.3333, 0.1667, 0.1819], ["C", 0.5, 0.5, 0.1819], ["C", 0.6667, 0.8333, 0.1819], ["C", 0.5, 1.0, 0.1819], ["C", 0.6667, 0.3333, 0.1819], ["C", 0.8333, 0.6667, 0.1819], ["C", 0.8333, 0.1667, 0.1819], ["Si", 1.0, 0.5, 0.2241], ["Si", 0.1667, 0.8333, 0.2241], ["Si", 0.0, 0.0, 0.2241], ["Si", 0.1667, 0.3333, 0.2241], ["Si", 0.3333, 0.6667, 0.2241], ["Si", 0.3333, 0.1667, 0.2241], ["Si", 0.5, 0.5, 0.2241], ["Si", 0.6667, 0.8333, 0.2241], ["Si", 0.5, 1.0, 0.2241], ["Si", 0.6667, 0.3333, 0.2241], ["Si", 0.8333, 0.6667, 0.2241], ["Si", 0.8333, 0.1667, 0.2241], ["C", 0.1667, 0.6667, 0.2381], ["C", 0.3333, 0.0, 0.2381], ["C", 0.1667, 0.1667, 0.2381], ["C", 0.3333, 0.5, 0.2381], ["C", 0.5, 0.8333, 0.2381], ["C", 0.5, 0.3333, 0.2381], ["C", 0.6667, 0.6667, 0.2381], ["C", 0.8333, 0.0, 0.2381], ["C", 0.6667, 0.1667, 0.2381], ["C", 0.8333, 0.5, 0.2381], ["C", 0.0, 0.8333, 0.2381], ["C", 0.0, 0.3333, 0.2381], ["H", 0.1667, 0.6667, 0.2619], ["H", 0.3333, 0.0, 0.2619], ["H", 0.1667, 0.1667, 0.2619], ["H", 0.3333, 0.5, 0.2619], ["H", 0.5, 0.8333, 0.2619], ["H", 0.5, 0.3333, 0.2619], ["H", 0.6667, 0.6667, 0.2619], ["H", 0.8333, 0.0, 0.2619], ["H", 0.6667, 0.1667, 0.2619], ["H", 0.8333, 0.5, 0.2619], ["H", 0.0, 0.8333, 0.2619], ["H", 0.0, 0.3333, 0.2619], ["O", 0.7514, 0.6748, 0.823], ["O", 0.027, 0.0039, 0.9642], ["Y", 0.8643, 0.0379, 0.9345], ["O", 0.9057, 0.235, 0.9012], ["Si", 0.0809, 0.3178, 0.8917], ["O", 0.1636, 0.4757, 0.9073], ["O", 0.056, 0.8756, 0.7045], ["O", 0.6593, 0.9684, 0.91], ["O", 0.1729, 0.2454, 0.7131], ["O", 0.6575, 0.3244, 0.9622], ["O", 0.4108, 0.7131, 0.7645], ["O", 0.1855, 0.4468, 0.7767], ["O", 0.3286, 0.2398, 0.766], ["O", 0.7938, 0.9624, 0.7061], ["O", 0.581, 0.0389, 0.7463], ["Y", 0.2583, 0.9595, 0.6727], ["Y", 0.867, 0.8465, 0.6757], ["O", 0.1694, 0.3209, 0.9638], ["O", 0.0941, 0.3347, 0.856], ["Y", 0.6456, 0.8523, 0.7422], ["O", 0.5773, 0.2406, 0.7929], ["Y", 0.5229, 0.7311, 0.928], ["Y", 0.6561, 0.9971, 0.6733], ["O", 0.2993, 0.1353, 0.9652], ["O", 0.616, 0.4013, 0.8481], ["Y", 0.4757, 0.0279, 0.9207], ["O", 0.9116, 0.5861, 0.9147], ["O", 0.3327, 0.6752, 0.6492], ["O", 0.156, 0.6776, 0.7635], ["Y", 0.1306, 0.9942, 0.8729], ["Y", 0.3248, 0.4268, 0.7422], ["Y", 0.3536, 0.8724, 0.7408], ["Y", 0.0327, 0.3468, 0.6802], ["Y", 0.8191, 0.3542, 0.9319], ["Y", 0.0222, 0.3871, 0.8174], ["O", 0.3414, 0.9604, 0.7876], ["O", 0.9511, 0.5415, 0.8111], ["O", 0.1189, 1.0, 0.8211], ["O", 0.995, 0.4942, 0.9637], ["O", 0.6139, 0.2295, 0.8933], ["O", 0.0046, 0.8404, 0.7678], ["O", 0.3371, 0.054, 0.7207], ["Y", 0.6159, 0.0497, 0.7988], ["O", 0.4799, 0.8084, 0.7013], ["O", 0.4962, 0.9945, 0.9645], ["Y", 0.9911, 0.664, 0.7299], ["O", 0.846, 0.6787, 0.9633], ["O", 0.4911, 0.3965, 0.8964], ["O", 0.7816, 0.6292, 0.7049], ["Y", 0.7581, 0.0678, 0.8655], ["O", 0.0134, 0.8676, 0.9204], ["Si", 0.8704, 0.7032, 0.928], ["Y", 0.6455, 0.6154, 0.8687], ["O", 0.5469, 0.9498, 0.8424], ["O", 0.4759, 0.9904, 0.648], ["O", 0.8348, 0.1805, 0.963], ["Y", 0.1217, 0.7856, 0.8084], ["O", 0.1277, 0.2003, 0.9032], ["O", 0.1355, 0.8016, 0.6434], ["O", 0.2793, 0.5214, 0.6984], ["O", 0.7361, 0.7079, 0.9123], ["O", 0.5042, 0.5034, 0.6461], ["Y", 0.1352, 0.0455, 0.7383], ["O", 0.6821, 0.8469, 0.6467], ["O", 0.221, 0.7408, 0.6995], ["O", 0.249, 0.6491, 0.8159], ["O", 0.4881, 0.5092, 0.9608], ["O", 0.814, 0.2002, 0.8224], ["O", 0.6897, 0.8529, 0.9628], ["Y", 0.7326, 0.4756, 0.8055], ["O", 0.001, 0.4832, 0.6462], ["O", 0.9295, 0.4547, 0.7056], ["O", 0.1671, 0.8463, 0.9633], ["Si", 0.2563, 0.6221, 0.7808], ["O", 0.3723, 0.1623, 0.8598], ["Y", 0.3286, 0.3183, 0.9346], ["Si", 0.1555, 0.9793, 0.9458], ["O", 0.3553, 0.8027, 0.9081], ["O", 0.7436, 0.9451, 0.7837], ["Si", 0.5214, 0.291, 0.8751], ["Y", 0.5266, 0.2242, 0.7459], ["Y", 0.3473, 0.1463, 0.8101], ["O", 0.7206, 0.4763, 0.7532], ["O", 0.1819, 0.8271, 0.8559], ["Y", 0.359, 0.7615, 0.8601], ["O", 0.8812, 0.9567, 0.8586], ["O", 0.5153, 0.3873, 0.7129], ["O", 0.8311, 0.6742, 0.6443], ["O", 0.4889, 0.6705, 0.8783], ["Si", 0.6511, 0.5336, 0.7279], ["Y", 0.351, 0.3427, 0.673], ["Y", 0.8211, 0.4934, 0.6675], ["O", 0.8424, 0.1742, 0.6489], ["Si", 0.3278, 0.6837, 0.6854], ["O", 0.5726, 0.6144, 0.7419], ["Y", 0.8798, 0.8976, 0.8112], ["Y", 0.1605, 0.6486, 0.9328], ["O", 0.0151, 0.001, 0.6458], ["O", 0.2666, 0.0456, 0.9166], ["O", 0.6529, 0.317, 0.6466], ["O", 0.1726, 0.3342, 0.6462], ["O", 0.3358, 0.6706, 0.9625], ["O", 0.3282, 0.163, 0.6466]]}, "definitions": "The barrier for holes is the channel's valence edge less the insulator's, and that for electrons is the insulator's conduction edge less the channel's. By our own rule, the glass's valence edge passes over one filled level for every 20 anions, which in oxides usually puts it 0.2 to 0.7 eV under the highest, and with nitrogen can put it further. Its conduction edge passes over up to as many empty levels that are spread over fewer than ten atoms.", "run_times": ["r²SCAN and HSE06 on the channel's crystal (8 atoms): 8 s on 16 vCPUs (Intel Xeon).", "melt, quench and vibrations of the glass with PET-MAD, 6 runs (104 atoms): 2,905 to 3,006 s each on 4 vCPUs (AMD EPYC).", "r²SCAN relaxation of the glass in the DFT code, 6 runs (104 atoms): 149 to 583 s each on 16 vCPUs (AMD EPYC, Intel Xeon).", "levels of the glass in the DFT code, once with HSE06 and twice with dielectric-dependent PBE0, 6 runs (104 atoms): 224 to 432 s each on 16 vCPUs (AMD EPYC, Intel Xeon).", "melt and quench of the insulator on the channel with PET-MAD, 10 runs (271 atoms): 618 to 1,566 s each on 16 vCPUs (AMD EPYC, Intel Xeon).", "r²SCAN relaxation of the stack in the DFT code, 10 runs (367 atoms): 210 to 615 s each on 16 vCPUs (AMD EPYC, Intel Xeon)."]}